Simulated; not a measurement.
{"formula": "Mg2HgCdS4", "space_group": "I-42m", "property": "quasiparticle band gap", "method": {"name": "G₀W₀ from r²SCAN, without phonons or spin–orbit coupling, but for the values that name the coupling", "program": "dft", "known_error": "In our tests on 16 semiconductors with heavy atoms, none an oxide, G₀W₀ from r²SCAN missed the measured band gap by 0.2 eV on average without spin–orbit coupling, and by 0.13 with it."}, "notes": ["For the gap with spin–orbit coupling, each band edge is moved as the coupling moves it in r²SCAN.", "Excitons absorb light below this gap: by some tens of meV in a covalent semiconductor, by up to several tenths of an eV in an oxide, and by 1 to 4 eV where molecular ions or separate groups, such as NO₂⁻ or VO₄³⁻, hold them.", "The DFT code gives the quasiparticle levels, and our own scripts extrapolate them in plane waves and k-points and interpolate them onto a denser mesh of k-points."], "structure": {"cell": {"a": 5.799, "c": 11.475}, "sites": [["Mg", "4d", 0, 0.5, 0.25], ["Hg", "2a", 0, 0, 0], ["Cd", "2b", 0, 0, 0.5], ["S", "8i", 0.2479, 0.2479, 0.3673]], "relaxed_in": "r²SCAN", "starting_structure": "a calculated one from the Alexandria database"}, "values": {"band_gap_eV": 3.07, "gap_type": "direct", "valence_top_at": "Γ", "conduction_bottom_at": "Γ", "least_direct_gap_eV": 3.07, "numerical_error_eV": 0.07, "quasiparticle_weight_at_valence_top": 0.77, "quasiparticle_weight_at_conduction_bottom": 0.8, "gap_between_the_same_states_in_r²SCAN_eV": 2.03, "gap_between_the_same_states_with_bare_exchange_eV": 8.4, "band_gap_with_spin_orbit_eV": 3.06, "least_direct_gap_with_spin_orbit_eV": 3.06}, "ground_state": {"method": "r²SCAN", "program": "dft", "energy_above_hull_meV_per_atom": 27, "band_gap_eV": 2.03, "band_gap_with_spin_orbit_eV": 2.02, "magnetic_order": "none"}, "notes_on_the_results": {"notes": ["On 32 k-points, with the screening and the empty bands cut off at 100 eV, G₀W₀'s gap is an unconverged 2.86 eV. Extrapolating the mesh, from 16 and 32 points, changes that by +0.05 eV. Extrapolating the basis, by runs with harder PAW files and cutoffs of up to 260 eV on a coarser mesh, and by a remainder that is fitted to higher cutoffs in small cells, changes it by +0.15 eV. The numerical error is about ±0.07 eV, mostly from the basis.", "Spin–orbit coupling changes r²SCAN's gap by under 0.02 eV."]}, "run_times": {"this_property": ["G₀W₀@r²SCAN quasiparticle energies with their ground state, 6 runs (8 atoms): from 25 s (4 k-points, 480 bands, 100 eV screening cutoff) to 2.8 min (4 k-points, 1,879 bands, 260 eV screening cutoff) on 4 vCPUs, summing to 6.0 min.", "r²SCAN single point with band energies (8 atoms, 75 k-points, bands at 6 k-points): 6 s on 4 vCPUs (Intel Xeon 6975P-C).", "r²SCAN+SOC single point with band energies (8 atoms, 75 k-points, with a search for the band edges over many further k-points): 14 s on 16 vCPUs (AMD EPYC).", "Together these used 28 vCPU-minutes."]}}